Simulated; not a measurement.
{"formula": "RbThS2F", "space_group": "P2_1/m", "property": "refractive index and optical absorption", "method": {"name": "r²SCAN+rVV10 by independent particles, moved to HSE06's gap, without excitons, local fields, phonons or spin–orbit coupling", "program": "dft", "known_error": "In our tests on 54 crystals with direct gaps over 1.2 eV, it missed the refractive index measured below the gap by 3% on average, while Abbe numbers were about a quarter too high, and absorption near the edge was often only half the measured."}, "notes": ["The onsets share the error of HSE06's gap. In our tests on 150 semiconductors to which it gave 1 to 4 eV, HSE06 missed the measured gap by 0.3 eV on average, and was up to about 1 eV too narrow in ionic ones.", "The remaining notes are on the crystal's structure and ground state.", "The gap in r²SCAN+rVV10 is typically 20 to 30% too narrow, by our tests."], "structure": {"cell": {"a": 7.884, "b": 4.188, "c": 9.036, "beta": 107.47}, "sites": [["Rb", "2e", 0.217, 0.25, 0.3034], ["Th", "2e", 0.3105, 0.25, 0.8158], ["S", "2e", 0.6775, 0.25, 0.3771], ["S", "2e", 0.6826, 0.25, 0.9676], ["F", "2e", 0.0224, 0.25, 0.7615]], "relaxed_in": "r²SCAN+rVV10", "starting_structure": "a calculated one from the Alexandria database"}, "values": {"refractive_index_at_long_wavelengths": 2.0, "electronic_permittivity": 3.99, "refractive_index_at_589_nm": 2.07, "refractive_index_at_589_nm_by_polarisation": {"along a": 1.92, "perpendicular to the ab plane": 2.07, "along b": 2.22}, "birefringence_at_long_wavelengths": 0.249, "birefringence_at_589_nm": 0.296, "abbe_number": 18, "onset_of_direct_absorption_at_1_per_μm_eV": 4.15, "onset_above_band_gap_eV": 0.22, "onset_of_direct_absorption_at_10_per_μm_eV": 4.28, "direct_absorption_at_589_nm_per_μm": 0, "efficiency_of_an_ideal_solar_cell_0.5_μm_thick_by_direct_absorption_percent": 0.0}, "ground_state": {"method": "r²SCAN+rVV10", "program": "dft", "energy_above_hull_meV_per_atom": 45, "magnetic_order": "none"}, "notes_on_the_results": {"notes": ["Every transition is moved up by 0.54 eV, which makes the least direct gap 3.95 eV, as in HSE06. The band gap in HSE06 is 3.93 eV, and without phonons nothing is absorbed between the two.", "The transition across r²SCAN+rVV10's least direct gap, at Γ, is forbidden or nearly so: its Kane energy 2|p|²/m is under 0.01 eV. The first transition at that point whose mean Kane energy is 1 eV or more lies 0.24 eV higher.", "Some polarisation reaches 1 per μm at 4.14 eV, and at 4.24 eV all of them do, a spread of 0.10 eV. The first polarisation lies along b and the last nearly perpendicular to the bc plane, 90° apart.", "Up to 11 eV, the mean ε₂, smoothed by 0.1 eV, has 5 peaks, of which the lowest in energy and the most prominent are 3.7 at 4.6 eV, 6.8 at 5.2 eV, 4.8 at 7.0 eV and 4.5 at 8.9 eV."]}, "run_times": {"this_property": ["HSE06 single point with band energies (10 atoms, 30 k-points, bands at 7 k-points): 20 s on 16 vCPUs (Intel Xeon).", "r²SCAN+rVV10 single point with independent-particle optics (10 atoms, 60 k-points, 30-point k-mesh for the optics, 115 bands, k·p interpolation between the k-points): 29 s on 4 vCPUs (AMD EPYC).", "r²SCAN+rVV10 single point with independent-particle optics (10 atoms, 60 k-points, 1 k-point for the optics, 46 empty bands): 16 s on 4 vCPUs (AMD EPYC).", "Together these used 8.3 vCPU-minutes."]}}